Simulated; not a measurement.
{"material": "amorphous SiO₂/largely crystalline HfO₂ with an oxide layer of 75% Ba and 25% Tb", "family": "dipole layers between amorphous silica and largely crystalline hafnia", "design": {"dopant": "Tb", "codopant": "Ba", "share": 75}, "added_cations_1e14_per_cm2": {"Ba": 5.44, "Tb": 1.81}, "method": "Learned potentials made this structure. NEP89 quenched the two films, and PET-MAD relaxed them, and then, with every mass set to 25 u, melted the middle of the stack at 5000 K, held it at 3200 K for 4.5 ps, cooled it to 1400 K in 9 ps and then to 100 K, and relaxed it. r²SCAN in our DFT code at 500 eV (PAW, Γ point, dipole correction) then relaxed it for up to 12 steps, towards 0.12 eV/Å. Atoms tagged 0 stayed where the potentials put them, and those tagged 2 moved as one body. The undoped stacks' and crystalline oxides' values were calculated beforehand in our DFT code, with the same PAW files. A threshold shift is the vacuum step of a blank, which is the same stack with a layer of HfO₂, less this stack's. The learned potential is poor for open 4f shells, so it melted Y in place of Tb, and only the DFT relaxation tells the two apart. There Tb is trivalent, with its 4f electrons held in the core, so their levels are left out of the gap.", "check_against_measurements": "This method missed its check: for six elements, differences between mean shifts were 0.32 V off, where 0.25 was allowed and predicting no change gives 0.44. That supports a large change's direction, and not its size. The other quantities are unchecked. No measured shift was compared for Ba. No measured shift was compared for Tb.", "limits": "There is no silicon channel, gate metal or fixed charge, and the layer was put at the interface by hand. The potentials have no explicit long-range electrostatics. PET-MAD's energies favour large dipoles more than r²SCAN's do, so it probably exaggerates differences between layers. The slab's free faces can set its gap. The melt's height is fixed by an assumed volume for each oxide, which the added thickness mostly repeats.", "note": "This is one small glass. Its step scatters from glass to glass by 0.6 to 1.2 V, depending on the layer, so only the mean of many is a prediction. A state's shares are as our DFT code divides it among the atoms, and another division would give other shares.", "caution": "Some of these results are doubtful; see the notes after them.", "zero_of_the_shifts": "The blank only adds HfO₂ to HfO₂, which should shift nothing, yet its vacuum step lies 0.26 ± 0.05 V from that of the stack with no layer, for an unknown cause. So the zero of these shifts is unsure by about that much, and those from the blank were mostly more negative than the measured ones.", "threshold_shift_of_all_cells_V": {"mean": -1.059, "standard_error": 0.084, "cells": 127, "mean_from_the_stack_with_no_layer": -0.798}, "r2SCAN": {"vacuum_step_hafnia_less_silica_eV": 1.666, "slab_gap_eV": 2.345, "highest_filled_state_shares": {"Si": 0.0, "O": 0.95, "Hf": 0.04, "Tb": 0.0, "Ba": 0.0}, "lowest_empty_state_shares": {"Si": 0.28, "O": 0.67, "Hf": 0.0, "Tb": 0.0, "Ba": 0.05}, "threshold_shift_V": -2.913, "largest_force_left_eV_per_angstrom": 1.218, "dopants": {"Ba": {"effective_coordination_number": 4.66, "oxygen_bond_angstrom": 2.659, "share_of_its_oxygens_on_Si": 0.48, "share_of_its_oxygens_on_Hf": 0.64}, "Tb": {"effective_coordination_number": 5.42, "oxygen_bond_angstrom": 2.24, "share_of_its_oxygens_on_Si": 0.1, "share_of_its_oxygens_on_Hf": 0.9}}, "Si_O_Si_bridges": 44, "oxygens_on_one_Si": 8, "O_O_bonds": 0}, "structure_from_the_learned_potentials": {"cell_angstrom": [10.5, 10.5, 30.0], "elements": "Si O O O O O O Si O Si O O Si O Si Si O O O O O O O Si O Si Si Si O Si O O Si O Si O O O Si Si O O O O O O Si Si O O O O O O Si Si O O O O O Si Si O O O O Si O Si O Si Hf O O Hf O O Hf Hf Hf O O Hf O O Hf O O O O O O Hf Hf O O Hf O O O O O O O O Hf O O Hf O O Hf Hf O O Hf O O O O O O Hf O Hf O O O Hf O O O Hf Hf Hf Hf O O O O O Hf Hf O O Tb O Ba Tb O O Ba Ba O O O Ba Ba O Ba", "tags": "11101010101011101001100101010110001111101001011000011100110100110100000121111222111222112121221211121112111222122122121122212111121221212121222211111111111111111", "positions_angstrom": [[8.028, 3.613, 12.151], [9.534, 8.809, 12.081], [1.372, 2.415, 12.396], [4.388, 4.452, 6.365], [2.314, 6.67, 11.812], [7.135, 4.186, 6.298], [1.024, 0.096, 11.261], [8.097, 5.47, 6.674], [7.23, 2.211, 12.306], [2.338, 1.19, 6.11], [6.168, 1.314, 10.131], [5.652, 2.505, 7.743], [6.373, 5.989, 13.637], [6.637, 6.188, 10.294], [10.5, 2.274, 13.424], [0.326, 8.301, 8.735], [7.166, 8.643, 10.786], [5.387, 7.601, 8.343], [7.51, 8.94, 7.276], [5.886, 10.196, 12.306], [7.355, 4.946, 12.791], [2.685, 3.723, 8.078], [7.8, 0.941, 7.867], [1.497, 1.622, 10.958], [9.202, 10.196, 5.721], [5.935, 1.291, 11.773], [0.176, 9.542, 6.052], [5.405, 6.252, 9.23], [9.549, 5.746, 5.973], [0.149, 9.975, 12.55], [2.049, 0.616, 16.613], [5.148, 8.707, 6.081], [6.307, 1.23, 8.514], [0.181, 9.492, 7.667], [2.99, 7.454, 10.602], [9.777, 5.851, 18.696], [9.49, 8.647, 9.531], [4.975, 5.294, 13.846], [8.076, 5.454, 9.853], [5.132, 10.328, 6.338], [7.213, 6.313, 14.986], [1.743, 5.409, 6.138], [5.978, 4.854, 8.579], [3.894, 6.202, 9.837], [0.517, 6.892, 7.945], [3.016, 1.806, 10.209], [8.374, 6.012, 16.182], [0.481, 6.482, 6.371], [0.49, 7.967, 5.585], [2.345, 2.781, 5.652], [3.814, 0.568, 5.792], [4.337, 8.391, 11.084], [1.782, 8.191, 9.683], [9.494, 3.45, 12.871], [2.765, 4.144, 6.507], [6.256, 7.944, 7.012], [8.236, 4.011, 10.572], [6.162, 7.509, 12.91], [8.501, 5.274, 8.249], [4.659, 1.954, 12.448], [6.557, 0.323, 5.675], [7.849, 10.387, 6.606], [5.833, 8.641, 11.765], [8.997, 6.534, 10.772], [1.267, 0.123, 5.48], [0.832, 2.446, 9.703], [5.297, 0.058, 7.963], [2.272, 2.344, 8.823], [1.971, 1.234, 7.693], [5.749, 4.013, 7.189], [7.004, 6.656, 6.394], [8.698, 8.173, 10.822], [9.98, 2.272, 24.085], [4.73, 0.29, 16.445], [7.216, 3.902, 20.805], [0.469, 5.786, 20.478], [9.857, 0.684, 20.317], [3.582, 4.02, 24.511], [2.14, 7.519, 22.99], [4.73, 5.769, 24.077], [0.768, 2.134, 17.038], [4.472, 9.053, 18.55], [4.597, 7.56, 20.58], [9.978, 5.771, 24.093], [5.98, 5.77, 22.492], [6.022, 0.518, 24.459], [0.682, 2.299, 20.388], [1.91, 3.939, 20.84], [8.83, 7.522, 24.52], [4.687, 2.319, 18.359], [8.834, 0.528, 24.519], [1.761, 0.536, 20.974], [8.831, 4.02, 24.515], [4.729, 9.266, 24.083], [0.648, 9.365, 20.383], [0.73, 9.264, 22.508], [7.42, 2.262, 18.767], [8.505, 4.122, 19.15], [8.196, 7.366, 17.073], [0.773, 4.022, 24.458], [7.226, 5.786, 19.068], [2.307, 7.344, 16.998], [9.834, 4.095, 20.701], [3.258, 9.268, 22.695], [9.866, 7.498, 20.692], [1.979, 9.391, 18.856], [3.086, 7.523, 19.037], [8.509, 2.272, 22.696], [0.774, 0.521, 24.458], [7.395, 7.521, 22.986], [9.526, 0.829, 17.185], [3.582, 7.519, 24.51], [9.981, 9.27, 24.095], [5.674, 5.793, 20.339], [8.508, 9.273, 22.708], [3.254, 5.769, 22.694], [8.52, 0.399, 18.91], [0.736, 2.27, 22.502], [4.445, 5.918, 18.638], [7.126, 0.51, 20.795], [0.728, 5.774, 22.506], [3.261, 2.268, 22.701], [6.023, 4.026, 24.458], [5.864, 2.241, 20.273], [3.582, 0.517, 24.514], [5.726, 9.301, 20.332], [2.004, 1.926, 18.799], [4.738, 3.965, 20.496], [1.865, 5.772, 19.042], [7.396, 0.522, 22.991], [1.895, 7.6, 20.807], [8.507, 5.772, 22.705], [6.022, 7.516, 24.454], [8.44, 7.515, 19.232], [7.393, 4.022, 22.986], [3.572, 0.448, 18.205], [4.729, 2.269, 24.09], [9.711, 9.137, 18.826], [5.983, 2.276, 22.507], [0.485, 2.42, 14.904], [0.772, 7.521, 24.467], [5.983, 9.265, 22.501], [2.144, 4.019, 22.985], [2.145, 0.518, 22.987], [1.034, 9.275, 13.659], [1.925, 3.817, 16.865], [0.953, 5.675, 17.088], [9.876, 6.135, 15.497], [6.291, 2.561, 16.484], [3.214, 3.953, 18.935], [7.134, 7.622, 20.834], [10.183, 2.975, 18.553], [0.383, 9.108, 16.564], [3.255, 0.478, 14.428], [7.146, 9.293, 18.771], [9.854, 0.812, 13.063], [8.126, 4.55, 16.84], [5.739, 8.26, 16.625], [0.166, 6.526, 13.13], [4.625, 0.533, 20.139], [3.757, 4.301, 11.987]]}, "structure_after_r2SCAN": {"cell_angstrom": [10.5, 10.5, 30.0], "elements": "Si O O O O O O Si O Si O O Si O Si Si O O O O O O O Si O Si Si Si O Si O O Si O Si O O O Si Si O O O O O O Si Si O O O O O O Si Si O O O O O Si Si O O O O Si O Si O Si Hf O O Hf O O Hf Hf Hf O O Hf O O Hf O O O O O O Hf Hf O O Hf O O O O O O O O Hf O O Hf O O Hf Hf O O Hf O O O O O O Hf O Hf O O O Hf O O O Hf Hf Hf Hf O O O O O Hf Hf O O Tb O Ba Tb O O Ba Ba O O O Ba Ba O Ba", "tags": "11101010101011101001100101010110001111101001011000011100110100110100000121111222111222112121221211121112111222122122121122212111121221212121222211111111111111111", "positions_angstrom": [[7.907, 3.656, 12.075], [9.352, 9.04, 12.022], [1.302, 2.554, 12.236], [4.388, 4.452, 6.365], [2.466, 6.651, 11.911], [7.135, 4.186, 6.298], [0.767, 0.241, 11.136], [8.097, 5.47, 6.674], [7.175, 2.227, 12.261], [2.338, 1.19, 6.11], [6.14, 1.345, 10.109], [5.652, 2.505, 7.743], [6.617, 6.21, 13.635], [6.574, 6.249, 10.266], [10.528, 2.505, 13.323], [0.326, 8.301, 8.735], [7.077, 8.743, 10.667], [5.387, 7.601, 8.343], [7.51, 8.94, 7.276], [5.769, 10.264, 12.233], [7.144, 4.936, 12.714], [2.685, 3.723, 8.078], [7.8, 0.941, 7.867], [1.415, 1.696, 10.869], [9.202, 10.196, 5.721], [5.83, 1.386, 11.744], [0.176, 9.542, 6.052], [5.332, 6.235, 9.228], [9.549, 5.746, 5.973], [0.062, 10.108, 12.497], [2.405, 1.295, 16.162], [5.148, 8.707, 6.081], [6.307, 1.23, 8.514], [0.181, 9.492, 7.667], [2.992, 7.396, 10.612], [10.256, 6.662, 18.228], [9.471, 8.669, 9.485], [5.457, 5.594, 14.58], [8.005, 5.521, 9.833], [5.132, 10.328, 6.338], [7.953, 6.78, 14.387], [1.743, 5.409, 6.138], [5.978, 4.854, 8.579], [3.814, 6.208, 9.753], [0.517, 6.892, 7.945], [2.945, 1.7, 10.172], [8.884, 6.644, 15.827], [0.481, 6.482, 6.371], [0.49, 7.967, 5.585], [2.345, 2.781, 5.652], [3.814, 0.568, 5.792], [4.284, 8.441, 10.968], [1.709, 8.142, 9.753], [9.368, 3.52, 12.767], [2.765, 4.144, 6.507], [6.256, 7.944, 7.012], [8.142, 4.064, 10.513], [6.036, 7.56, 12.772], [8.501, 5.274, 8.249], [4.594, 2.085, 12.443], [6.557, 0.323, 5.675], [7.849, 10.387, 6.606], [5.756, 8.717, 11.65], [8.888, 6.64, 10.735], [1.267, 0.123, 5.48], [0.808, 2.536, 9.601], [5.297, 0.058, 7.963], [2.272, 2.344, 8.823], [1.971, 1.234, 7.693], [5.749, 4.013, 7.189], [7.004, 6.656, 6.394], [8.612, 8.297, 10.769], [10.422, 3.075, 23.656], [5.106, 1.016, 16.073], [7.65, 4.734, 20.353], [0.916, 6.566, 20.046], [10.316, 1.497, 19.886], [4.024, 4.824, 24.083], [2.581, 8.322, 22.561], [5.172, 6.572, 23.649], [1.18, 2.837, 16.654], [4.929, 9.804, 18.145], [5.02, 8.338, 20.201], [10.42, 6.574, 23.665], [6.422, 6.573, 22.064], [6.464, 1.322, 24.03], [1.147, 3.1, 19.968], [2.362, 4.739, 20.38], [9.272, 8.325, 24.091], [5.175, 3.083, 17.93], [9.275, 1.331, 24.091], [2.219, 1.342, 20.519], [9.273, 4.823, 24.086], [5.171, 10.07, 23.655], [1.086, 10.178, 19.975], [1.171, 10.068, 22.079], [7.903, 3.034, 18.379], [8.95, 4.909, 18.689], [8.606, 8.062, 16.572], [1.215, 4.826, 24.029], [7.657, 6.593, 18.616], [2.927, 8.192, 16.488], [10.271, 4.895, 20.268], [3.699, 10.071, 22.267], [10.288, 8.258, 20.275], [2.414, 10.158, 18.44], [3.53, 8.352, 18.718], [8.951, 3.076, 22.267], [1.215, 1.324, 24.029], [7.837, 8.324, 22.558], [9.948, 1.602, 16.81], [4.024, 8.322, 24.082], [10.422, 10.074, 23.666], [6.15, 6.573, 19.952], [8.95, 10.076, 22.28], [3.696, 6.573, 22.266], [8.92, 1.151, 18.562], [1.178, 3.073, 22.074], [4.932, 6.743, 18.213], [7.576, 1.288, 20.352], [1.17, 6.577, 22.078], [3.702, 3.071, 22.273], [6.465, 4.829, 24.03], [6.325, 3.027, 19.852], [4.024, 1.32, 24.086], [6.177, 10.072, 19.917], [2.478, 2.721, 18.334], [5.191, 4.751, 20.072], [2.361, 6.587, 18.615], [7.838, 1.326, 22.563], [2.313, 8.405, 20.398], [8.949, 6.576, 22.276], [6.464, 8.319, 24.025], [8.888, 8.291, 18.824], [7.835, 4.826, 22.558], [4.03, 1.206, 17.819], [5.17, 3.073, 23.662], [10.145, 9.919, 18.435], [6.424, 3.079, 22.079], [0.685, 3.09, 14.613], [1.214, 8.325, 24.039], [6.425, 10.069, 22.072], [2.586, 4.822, 22.557], [2.587, 1.322, 22.558], [1.043, 9.292, 13.414], [2.408, 4.539, 16.172], [1.578, 6.481, 16.636], [10.406, 6.736, 15.236], [6.803, 3.102, 16.036], [3.718, 4.724, 18.522], [7.564, 8.388, 20.407], [10.693, 3.822, 18.112], [0.626, 9.83, 16.163], [3.657, 0.266, 14.362], [7.595, 10.025, 18.363], [9.963, 0.955, 13.265], [8.522, 5.23, 16.503], [5.975, 8.266, 16.436], [0.121, 6.632, 12.816], [5.082, 1.313, 19.714], [3.392, 4.37, 13.584]]}, "notes_on_the_results": {"known_limit": "Where our DFT code holds a lanthanide's 4f shell in the core, it uses pslibrary's PAW files with an added f projector. That projector was set by agreement with VASP, so a repeat in VASP isn't wholly independent. "}, "run_times": ["melt and quench of 2 cells with the learned potential PET-MAD, 64 runs (161 atoms): 2,252 to 5,806 s each on 4 vCPUs (AMD EPYC, Intel Xeon).", "r²SCAN relaxation in our DFT code, 127 runs (161 atoms): 147 to 1,047 s each on 16 vCPUs (AMD EPYC, Intel Xeon).", "HSE06 single point in our DFT code, 4 runs (161 atoms): 501 to 868 s each on 16 vCPUs (AMD EPYC, Intel Xeon)."]}